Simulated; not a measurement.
{"formula": "Cu2CdO4", "space_group": "I4_1/amd", "property": "Seebeck coefficient against doping and temperature", "of": {"carriers": "holes"}, "method": {"name": "Boltzmann equation at a constant relaxation time, on HSE06's bands with spin–orbit coupling", "program": "The DFT code and BoltzTraP2 26.3.1", "known_error": "In our tests on 16 doped crystals with gaps under 1 eV in r²SCAN, it missed 66 measured coefficients by 20 μV/K in the median, and nine in ten by under 70. Our tests had bands that were fitted to HSE06's levels at fewer k-points."}, "notes": ["Each mass is that of one parabolic band with as many holes and the same conductivity or Seebeck coefficient.", "The values without an axis are for grains of all orientations side by side.", "While one sign of carrier conducts, the coefficient depends on how the relaxation time changes with energy, and not on its length. The second set of values has scattering in proportion to the density of states, which in doped crystals missed measurements by more, nearly always falling short, and sometimes had the wrong sign.", "Doping only moves the Fermi level in the static crystal's bands, which is crude at 10²¹ per cm³. Phonon drag and polarons are left out, and whether the crystal can be so doped or so heated isn't calculated.", "The remaining notes are on the crystal's structure and ground state.", "The gap of an oxide of Zn, Cd, In or tetravalent Sn in r²SCAN is often half the real one."], "caution": "Some of these results are doubtful; see the notes after them.", "structure": {"origin_choice": 2, "cell": {"a": 5.452, "c": 11.532}, "sites": [["Cu", "8c", 0, 0, 0], ["Cd", "4b", 0, 0.25, 0.375], ["O", "16h", 0, 0.0279, 0.7609]], "relaxed_in": "r²SCAN", "starting_structure": "a calculated one from the Alexandria database"}, "values": {"net_doping_per_cm3": [1e+18, 1e+19, 1e+20, 1e+21], "seebeck_coefficient_microvolt_per_K": {"300 K": [784, 586, 390, 206], "600 K": [865, 666, 468, 272], "900 K": [901, 703, 505, 307]}, "seebeck_coefficient_with_scattering_by_density_of_states_microvolt_per_K": {"300 K": [654, 456, 267, 129], "600 K": [798, 600, 403, 218], "900 K": [865, 666, 468, 276]}, "seebeck_coefficient_by_axis_microvolt_per_K": {"a": {"300 K": [790, 592, 396, 213], "600 K": [875, 677, 478, 282], "900 K": [912, 713, 515, 317]}, "c": {"300 K": [776, 578, 382, 197], "600 K": [848, 650, 452, 254], "900 K": [882, 684, 485, 287]}}, "conductivity_over_relaxation_time_1e18_per_ohm_m_s": {"300 K": [0.0081, 0.081, 0.8, 7.8], "600 K": [0.0067, 0.067, 0.66, 6.5], "900 K": [0.0056, 0.056, 0.56, 5.5]}, "conductivity_over_relaxation_time_by_axis_1e18_per_ohm_m_s": {"a": {"300 K": [0.007, 0.07, 0.7, 6.8], "600 K": [0.0062, 0.062, 0.62, 6.1], "900 K": [0.0055, 0.055, 0.55, 5.4]}, "c": {"300 K": [0.01, 0.1, 1.0, 9.6], "600 K": [0.0076, 0.076, 0.76, 7.3], "900 K": [0.0059, 0.059, 0.59, 5.7]}}, "fermi_level_below_the_valence_band_top_eV": {"300 K": [-0.15, -0.09, -0.03, 0.04], "600 K": [-0.38, -0.26, -0.14, -0.02], "900 K": [-0.63, -0.45, -0.28, -0.09]}, "conductivity_mass_in_electron_masses": {"300 K": [3.5, 3.5, 3.5, 3.6], "600 K": [4.2, 4.2, 4.2, 4.3], "900 K": [5.0, 5.0, 5.0, 5.1]}, "seebeck_mass_in_electron_masses": {"300 K": [9.5, 9.5, 9.6, 10], "600 K": [8.9, 8.9, 8.9, 8.7], "900 K": [7.8, 7.8, 7.8, 7.7]}, "highest_power_factor_over_relaxation_time_1e10_W_per_m_K2_s": {"300 K": 33, "600 K": 48, "900 K": 52}, "doping_at_that_power_factor_per_cm3": {"300 K": 1e+21, "600 K": 1e+21, "900 K": 1e+21}, "seebeck_coefficient_at_that_power_factor_microvolt_per_K": {"300 K": 206, "600 K": 272, "900 K": 307}, "gap_of_these_bands_eV": 2.41}, "ground_state": {"method": "r²SCAN", "program": "dft", "energy_above_hull_meV_per_atom": 76, "magnetic_order": "none"}, "notes_on_the_results": {"notes": ["HSE06's levels were calculated at every k-point. A rough fit to them, from r²SCAN's bands, served only to choose the first of those k-points.", "The bands have a gap of 2.41 eV, against a gap of 0.80 eV in r²SCAN with spin–orbit coupling.", "Within 0.3 eV of their top, the valence bands have maxima at Γ (one valley, shared by 2 bands), at a point near k = (0.13, 0, 0.07) (4 valleys, 0.07 eV lower), at a point near k = (0.08, 0.08, 0) (4 valleys, 0.11 eV lower) and at Γ (one valley, 0.20 eV lower). Here k is in the reciprocal axes of the conventional cell. Valleys with a barrier of under 15 meV between them count as one. Where two bands cross, the interpolation can make the crossing look like a valley.", "The sums count the calculated bands' states within 1.2 eV of the band edges, with BoltzTraP2's limit on the Fermi function's argument (fd._FD_XMAX) set to 60. For the second set, our script finds the mean squared velocity at each energy in bins of 0.005 meV, on up to eight randomly shifted k-meshes.", "BoltzTraP2 interpolated the bands from 170 k-points that symmetry leaves distinct, and misses further points near the edges by about 3 meV. As a check, the sums were repeated with those further points in the interpolation, with other random shifts. That changes the given tables of Seebeck coefficients and conductivities by 3% or less, with a coefficient's size taken as at least 86 μV/K and at most 500.", "The highest power factor is sought among the dopings of 10¹⁷ to 10²¹ per cm³ that give the coefficient the carriers' own sign, and leave the Fermi level within 0.5 eV of the gap. At 300, 600 and 900 K it is still rising at one of those limits.", "The remaining notes are on the crystal's structure and ground state.", "The crystal lies 76 meV per atom above another structure of this formula, one from the Materials Project in space group I4_1/a."]}, "run_times": {"this_property": ["r²SCAN+SOC single point with band energies, 6 runs (14 atoms, 147 k-points): from 10 s (bands at 6 k-points) to 23 s (bands at 65 k-points) on 16 vCPUs (AMD EPYC), summing to 1.7 min.", "Gaussian-process model of a hybrid's correction to the bands, 5 runs: 1 to 2 s each on 4 vCPUs (Intel Xeon), summing to 8 s.", "HSE06+SOC single point with band energies, 5 runs (14 atoms, 3×3×3 k-mesh, light settings): from 66 s to 80 s (both of those: bands at 12 k-points) on 16 vCPUs (AMD EPYC), summing to 6.2 min.", "HSE06+SOC single point with band energies, 5 runs (14 atoms, 3×3×3 k-mesh, light settings): from 2.5 min (bands at 15 k-points) to 11 min (bands at 66 k-points) on 16 vCPUs (Intel Xeon), summing to 35 min.", "BoltzTraP2, band interpolation and Boltzmann transport, 2 runs (14 atoms, 14 bands): 30 s (170 irreducible k-points) and 33 s (210 irreducible k-points) on 4 vCPUs (AMD EPYC).", "BoltzTraP2, band interpolation and search for valleys (14 atoms, 14 bands, 170 irreducible k-points): 4 s on 4 vCPUs (AMD EPYC).", "Together these used 12 vCPU-hours."]}}